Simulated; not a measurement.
{"formula": "Cu2CdGeTeSe3", "space_group": "Cm", "property": "point defect", "of": {"defect": "Co on Cu's site"}, "method": {"name": "r²SCAN+rVV10 supercell at one k-point, searched from several starting structures in PBEsol, corrected for its size, and set against HSE06's band edges", "program": "VASP 6.6.1, with our DFT code for the band edges and the permittivity, and pydefect 0.10.1 for the correction", "known_error": "Twenty-nine levels of Ti to Cu, nearly all in tetrahedral semiconductors, were 0.2 eV from measured ones on average, but both in gaps of over 3.5 eV were 0.8 too high; formation energies were 0.5 eV off for Schottky and Frenkel pairs, nearly all in halides, and a like calculation of neutral oxygen vacancies was 0.8 eV off."}, "notes": ["The remaining notes are on the crystal's structure and ground state.", "The ground state's two gaps alone don't show whether spin–orbit coupling has inverted the bands.", "r²SCAN+rVV10 puts Cu's and Ag's filled d levels too high, so such a compound's gap is typically 0.6 to 1.1 eV too narrow, and can close."], "caution": "Some of these results are doubtful; see the notes after them.", "structure": {"cell": {"a": 8.29, "b": 8.259, "c": 6.937, "beta": 125.91}, "sites": [["Cu", "4b", 0, 0.2365, 0], ["Cd", "2a", 0.4921, 0, 0.4749], ["Ge", "2a", 0.978, 0, 0.4824], ["Te", "2a", 0.3632, 0, 0.7678], ["Se", "2a", 0.8868, 0, 0.7536], ["Se", "4b", 0.3545, 0.2704, 0.2157]], "relaxed_in": "r²SCAN+rVV10", "starting_structure": "a calculated one from the Open Quantum Materials Database"}, "values": {"host_band_gap_eV": 0.8, "stable_charges": [1, 0], "further_charges_may_be_stable": true, "transition_levels": [{"charges": "+1/0", "above_valence_band_eV": 0.55, "below_conduction_band_eV": 0.25}], "formation_energy_with_fermi_level_at_valence_band_top_eV": {"+1": 0.28, "0": 0.83, "-1": 2.48}, "formation_energy_with_fermi_level_in_mid_gap_eV": 0.68, "growth_for_these_energies": {"favours_the_defect": "most", "chemical_potentials_from_elements_at_0_K_eV": {"Co": -0.6, "Cu": -0.19}, "in_equilibrium_with": ["the phases into which the crystal would decompose, in its place", "solid CdSe from the Materials Project", "solid GeTe from Alexandria", "solid Cu₅Ge₂Se₇ (structure by analogy)", "solid Cu₃GeTe₄ (structure by analogy)", "solid Cd₂GeSe₄ (structure by analogy)", "solid Co₂Ge₃Se₃ from the Materials Project"]}, "unpaired_electrons": {"+1": 3, "0": 2}, "capture_of_a_carrier": {"charge_before": 0, "captures": "hole", "zero_phonon_line_eV": 0.55, "relaxation_energy_eV": 0.16, "mean_phonon_energy_meV": 15, "huang_rhys_factor": 10.7, "classical_barrier_to_nonradiative_capture_eV": 0.23, "emission_peak_if_radiative_eV": 0.39, "emission_width_at_300_K_eV": 0.22}}, "ground_state": {"method": "r²SCAN+rVV10", "program": "our DFT code", "energy_above_hull_meV_per_atom": 17, "magnetic_order": "none"}, "notes_on_the_results": {"notes": ["Charges from +4 to −2 were calculated, in a supercell of 48 atoms whose images lie 10.8 Å apart. There, at one mean-value k-point, away from Γ, VASP relaxed 37 defect structures with PBEsol, and then, with r²SCAN+rVV10, the best at each charge that the defect held. A relaxation stops, often at its first step in the second functional, once it is predicted to gain under 4 meV more in the first or 8 meV in the second, and that gain is counted. One that runs out of steps may have up to 50 meV left. The size correction (after Kumagai and Oba) uses a static permittivity of 12.7 to 13.5 by axis, from our DFT code's perturbation theory with r²SCAN. That functional gives this crystal a direct gap of only 0.16 eV, so the permittivity is a rough one, from a coarse k-mesh that avoids the points of high symmetry.", "Aligned by the mean electrostatic potential, HSE06's valence-band top lies 0.48 eV below r²SCAN+rVV10's, and its conduction-band bottom 0.17 eV above r²SCAN+rVV10's, whose gap is 0.15 eV with the supercell's settings. These values leave out spin–orbit coupling, which narrows the ground state's gap by 0.07 eV. Unless it is said below, a deep level stays put while those edges move, so its depth changes by that edge's shift.", "At a charge of +1, with three unpaired electrons and 83% of the atoms' spin on one Co, it has 3 Se at 2.39 to 2.42 Å and 1 Te at 2.58 Å, where Cu had 3 Se at 2.40 Å and 1 Te at 2.54 Å. At a charge of 0, with two unpaired electrons and 93% of the atoms' spin on one Co, it has 3 Se at 2.38 Å and 1 Te at 2.57 Å, where Cu had 3 Se at 2.40 Å and 1 Te at 2.54 Å.", "These energies put the crystal 17 meV per atom above its competing phases of other formulas, which is within the functional's error, so it is taken as level with them, which narrows the chemical potentials' range or fixes them.", "At a charge of 0 the defect can capture a hole from the valence-band top, which frees 0.55 eV. The atoms then move, by 3.4 amu^½ Å in mass-weighted distance, and give 0.16 eV to phonons, so the emission peaks at 0.39 eV. Of that relaxation, 0.04 eV is the correction for the cell's size, mostly for the ions' polarisation beyond it. The motion and its forces are only those within the cell. By the forces that set off that motion, the phonons' mean energy is 15 meV, and so the Huang–Rhys factor is 11. That makes the band 0.12 eV wide at half its height in the cold, and 0.22 eV at 300 K. The two states' parabolas cross 0.23 eV up, which is the classical barrier to capture without light. Any error in HSE06's gap passes into these energies. Stiff modes rule the phonons' mean energy, so the Huang–Rhys factor is a lower bound. This isn't the light of a transition within Co's own d or f shells, which wasn't calculated. In our tests in GaN, this method's emission peaks were 0.15 to 0.9 eV too low.", "Where Co has a partly filled d or f shell, its levels are less sure, since r²SCAN misplaces such a shell. At a charge of +2 a state with two unpaired electrons lay lowest in PBEsol, but had some of its charge in a band. So the one that was kept, with no unpaired electrons, may be an excited state, and that charge more stable than it seems.", "With the Fermi level at the valence-band top, the formation energy is 1.32 eV at a charge of +2 and 4.33 eV at −2. By these runs those charges are never stable, and in a larger cell the defect may not keep them.", "At a charge of −1, where it isn't stable, the last carriers may be the band's own, which only so small a cell holds near the defect. Only the nearest neighbours are listed, so longer bonds may be left out."]}, "run_times": {"this_property": ["Our DFT code, r²SCAN single point, 2 runs (8 atoms): 12 s (60 k-points) and 26 s (200 k-points) on 4 vCPUs (AMD EPYC).", "Our DFT code, r²SCAN single point with band energies (8 atoms, 128 k-points, bands at 172 k-points): 19 s on 16 vCPUs (AMD EPYC).", "Our DFT code, r²SCAN single point with band energies (8 atoms, 128 k-points, bands at 15 k-points): 20 s on 4 vCPUs (AMD EPYC).", "Our DFT code, HSE06 single point with band energies, 2 runs (8 atoms, 75 k-points): 2.6 min (bands at 5 k-points) and 2.8 min (bands at 3 k-points) on 16 vCPUs (AMD EPYC).", "Our DFT code, HSE06 single point (8 atoms, 75 k-points): 73 s on 16 vCPUs (AMD EPYC).", "Our DFT code, r²SCAN single point with band energies (8 atoms, 100 k-points, bands at 4 k-points): 16 s on 4 vCPUs (AMD EPYC).", "Our DFT code, r²SCAN DFPT permittivity and Born charges with their ground state (8 atoms, 45 k-points): 3.2 min on 16 vCPUs (AMD EPYC).", "Our DFT code, r²SCAN DFPT Γ-point phonons with their ground state (8 atoms, 45 k-points): 16 min on 16 vCPUs (AMD EPYC).", "pydefect, finite-size charge corrections, 39 runs: 1 to 4 s each on 4 vCPUs (AMD EPYC), summing to 95 s.", "Its runs, timed or not, include those on the perfect crystal, and any on an element, but not those behind its hull of competing phases."]}}